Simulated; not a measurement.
{"material": "Zr on ZnSe(110)", "family": "semiconductors under one contact", "design": {"semiconductor": "ZnSe", "face": "(110)", "contact": "Zr"}, "name": "Zr on ZnSe(110)", "semiconductor": "ZnSe", "semiconductor_face": "(110)", "contact": "Zr", "contact_structure": "hcp", "contact_space_group": "P6_3/mmc", "spin": "none, so any magnetic order is left out", "terminating_element": null, "segregated_element": null, "method": "Periodic cells of alternating semiconductor and contact, each with two interfaces and its own orientation of the contact, which takes the strain. The learned potential PET-MAD chose each cell's endings and arrangement. Our DFT code then relaxed all but the semiconductor's middle in r²SCAN (PAW, 480 eV). A barrier joins r²SCAN's Fermi level to the bulk's HSE06 band edges through the electrostatic potential in that middle, with spin–orbit coupling in the valence edge. It and the interface energy are means of the cell's two interfaces. The interface energy is against the bulk semiconductor and the strained contact, whose strain energy is the learned potential's, at the chemical potentials given, which are in the middle of any range that is left free, and against the pure element for any added atoms. That with no reservoir has each cell at the potentials that favour it least, of those that the two crystals allow. A relaxation has settled once its forces are under 0.12 eV/Å and the next step promises under 0.03 eV, or once they are under 0.35 eV/Å and two steps have gained under 0.03 eV.", "check_against_measurements": {"summary": "The calculated electron barriers were compared with 84 published values, for cleanly laid metals and a few silicides on 16 semiconductors, and their difference between two semiconductors under one contact was 0.42 eV off (root mean square), or 0.38 eV without two partly finished cases. Diamond, SiC, GaN and ZnO were then set aside, as their barriers had been 0.6 to 1.2 eV off in separate checks of changing the contact, and on the other eleven it was 0.30 eV off, against 0.58 eV for predicting none, with barriers that were 0.16 eV too low on average, and nearly 0.4 eV on ZnS, ZnTe and CdTe. The difference between two contacts on one III–V crystal was worse than predicting none, and so was that between two nitrides or other such compounds on Si or Ge. On Ge, counting a later comparison, six of the seven contacts that were calculated under 0.35 eV measure 0.49 to 0.60. The ordered alloys, InAs, GaSb, AlSb, AlP, BP, BAs, BeTe, CdSe, the polar faces of CdS, compound contacts on any of these but Si and Ge, hole barriers, interface energies and the effect of changing the face are unchecked.", "properties": {"electron barrier": {"bar": "missed, with an error in a change of 0.42 eV, against a bar of 0.40 and 1.50 for predicting no change, once two partly finished cases are counted", "least_change_taken_as_resolved": "0.45 eV"}}, "failed": {"a barrier's change between two contacts on one III–V crystal": "an error in a change of 0.22 eV, against a bar of 0.40 and 0.17 for predicting no change", "a barrier's change between two nitrides or other such compounds on Si or Ge": "an error in a change of 0.36 eV, against a bar of 0.40 and 0.26 for predicting no change"}}, "notes": ["every interface is clean and at 0 K; the search lets the outer 3 to 4 Å of each crystal mix, which for a reactive metal can take up most or all of the contact, as that may be only 11 Å thick", "the search is short and can miss the lowest arrangement, and the barriers have no image lowering or band bending", "the k-mesh is shifted to leave out the zone's centre, so states at a band's very edge aren't sampled; a negative barrier means that the Fermi level lies in the band, and its size is rough", "VASP supplied the band edges' small steps from the k-mesh to the true extrema, and the spin–orbit shift"], "caution": "Some of these results are doubtful; see the notes after them.", "electron_barrier_eV": 0.42, "hole_barrier_eV": 1.87, "hse06_band_gap_eV": 2.29, "interface_energy_J_per_m2": -0.74, "interface_energy_with_no_reservoir_J_per_m2": -0.05, "values_are": "means over the cells", "cells_without_a_result": 0, "barrier_standard_error_eV": 0.1, "barrier_standard_error_is": "from the difference between a cell's two interfaces", "chemical_potentials_against_the_elements_eV": {"Zn": -0.85, "Se": -0.85, "Zr": 0.0}, "cells": [{"contact_face": "(10-11)", "contact_strains_percent": [-1.2, -3.5], "area_angstrom2": 90.8, "formula": "Se60Zn52Zr58", "electron_barrier_eV": 0.29, "hole_barrier_eV": 2.0, "interface_energy_J_per_m2": -0.81, "rough_electron_barriers_at_the_semiconductors_upper_and_lower_faces_from_the_field_in_its_middle_eV": [0.58, 0.01], "k_mesh": [4, 4, 1], "largest_force_eV_per_angstrom": 0.119, "relaxation_settled": true, "thickest_mixed_layer_angstrom": 2.0, "contact_atoms": 58, "contact_atoms_over_3.6_angstrom_from_the_semiconductors": 29, "structure_from_the_learned_potential": {"lattice_angstrom": [[8.015, 5.667, 0.0], [-8.015, 5.667, 0.0], [-4.608, 1.258, 43.019]], "species": ["Zr", "Zr", "Zr", "Zr", "Zr", "Zr", "Zr", "Zr", "Zr", "Zr", "Zr", "Zr", "Zr", "Zr", "Zr", "Zr", "Zr", "Zr", "Se", "Se", "Se", "Zr", "Zr", "Se", "Se", "Zn", "Zn", "Se", "Zn", "Se", "Zn", "Se", "Se", "Se", "Zn", "Zn", "Se", "Zn", "Se", "Se", "Se", "Zn", "Zn", "Zn", "Zn", "Zn", "Zn", "Zn", "Se", "Se", "Se", "Se", "Se", "Se", "Se", "Se", "Zn", "Zn", "Zn", "Zn", "Se", "Se", "Se", "Se", "Zn", "Zn", "Zn", "Zn", "Se", "Se", "Se", "Se", "Zn", "Zn", "Zn", "Zn", "Se", "Se", "Se", "Se", "Zn", "Zn", "Zn", "Zn", "Se", "Se", "Se", "Se", "Zn", "Zn", "Zn", "Zn", "Se", "Se", "Se", "Se", "Zn", "Zn", "Zn", "Zn", "Se", "Se", "Se", "Se", "Zn", "Zn", "Zn", "Zn", "Se", "Se", "Se", "Se", "Zn", "Zn", "Zn", "Zn", "Zn", "Zn", "Zn", "Zn", "Se", "Se", "Se", "Se", "Se", "Se", "Se", "Se", "Zr", "Zr", "Zr", "Zr", "Zr", "Zr", "Zn", "Se", "Zn", "Se", "Zr", "Zr", "Zr", "Zr", "Zr", "Zr", "Zr", "Zr", "Zr", "Zr", "Zr", "Zr", "Zr", "Zr", "Zr", "Zr", "Zr", "Zr", "Zr", "Zr", "Zr", "Zr", "Zr", "Zr", "Zr", "Zr", "Zr", "Zr", "Zr", "Zr", "Zr", "Zr"], "cartesian_positions_angstrom": [[-1.408, 4.848, -19.376], [0.028, 10.832, -19.133], [-4.379, 4.88, -19.007], [2.009, 5.231, -19.09], [5.054, 7.742, -19.033], [-4.649, 7.756, -18.959], [4.999, 4.644, -18.641], [-1.292, 7.685, -18.926], [0.304, 2.603, -18.614], [1.712, 8.318, -18.529], [0.332, 5.68, -16.729], [-6.319, 5.876, -16.627], [-2.277, 3.747, -16.613], [3.479, 6.79, -16.57], [-0.855, 9.192, -16.555], [6.582, 6.393, -16.538], [2.769, 3.466, -16.516], [-2.993, 6.722, -16.27], [0.212, 2.812, -15.904], [1.66, 8.794, -15.765], [2.174, 5.396, -14.697], [-4.421, 4.337, -14.532], [4.806, 4.584, -14.543], [5.141, 7.584, -14.399], [-5.117, 6.999, -14.415], [-0.197, 10.914, -14.3], [-1.398, 5.193, -14.335], [-1.636, 7.951, -14.223], [2.064, 2.81, -12.249], [-0.088, 4.157, -12.261], [-2.046, 2.752, -12.004], [0.093, 10.07, -11.97], [4.05, 4.263, -11.944], [-3.945, 4.327, -11.882], [-1.906, 8.638, -11.833], [2.046, 8.782, -11.505], [-6.016, 7.189, -10.116], [-0.047, 5.488, -10.154], [-1.936, 7.053, -10.03], [1.95, 6.978, -9.997], [5.992, 7.06, -10.022], [0.04, 11.434, -9.933], [4.011, 5.654, -9.93], [-4.027, 5.814, -9.893], [1.998, 2.834, -8.002], [1.992, 8.482, -7.985], [-1.972, 8.488, -7.994], [-2.009, 2.839, -7.996], [-0.004, 4.242, -8.054], [0.015, 9.926, -8.029], [-4.025, 4.251, -8.03], [4.019, 4.216, -7.994], [2.004, 7.084, -6.011], [-2.004, 7.084, -6.011], [-2.004, 1.417, -6.011], [2.004, 1.417, -6.011], [-4.007, 5.667, -6.011], [0.0, 0.0, -6.011], [0.0, 5.667, -6.011], [4.007, 5.667, -6.011], [-4.007, 4.25, -4.007], [0.0, 9.918, -4.007], [0.0, 4.25, -4.007], [4.007, 4.25, -4.007], [-2.004, 8.501, -4.007], [2.004, 2.834, -4.007], [2.004, 8.501, -4.007], [-2.004, 2.834, -4.007], [-2.004, 7.084, -2.004], [2.004, 1.417, -2.004], [2.004, 7.084, -2.004], [-2.004, 1.417, -2.004], [0.0, 0.0, -2.004], [4.007, 5.667, -2.004], [-4.007, 5.667, -2.004], [0.0, 5.667, -2.004], [0.0, 9.918, 0.0], [4.007, 4.25, 0.0], [-4.007, 4.25, 0.0], [0.0, 4.25, 0.0], [2.004, 2.834, 0.0], [-2.004, 2.834, 0.0], [-2.004, 8.501, 0.0], [2.004, 8.501, 0.0], [2.004, 1.417, 2.004], [-2.004, 1.417, 2.004], [-2.004, 7.084, 2.004], [2.004, 7.084, 2.004], [4.007, 5.667, 2.004], [0.0, 5.667, 2.004], [0.0, 0.0, 2.004], [-4.007, 5.667, 2.004], [4.007, 4.25, 4.007], [0.0, 4.25, 4.007], [0.0, 9.918, 4.007], [-4.007, 4.25, 4.007], [-2.004, 2.834, 4.007], [2.004, 8.501, 4.007], [2.004, 2.834, 4.007], [-2.004, 8.501, 4.007], [-2.004, 1.417, 6.011], [2.004, 7.084, 6.011], [2.004, 1.417, 6.011], [-2.004, 7.084, 6.011], [0.0, 5.667, 6.011], [-4.007, 5.667, 6.011], [4.007, 5.667, 6.011], [0.0, 0.0, 6.011], [-0.024, 4.105, 7.906], [4.022, 4.17, 7.954], [-4.02, 4.265, 8.025], [0.028, 9.987, 8.052], [-1.921, 8.519, 7.988], [1.993, 8.516, 8.012], [-2.091, 2.746, 8.068], [2.025, 2.756, 8.068], [-0.162, 5.507, 9.77], [-4.03, 5.933, 9.785], [4.148, 5.424, 9.961], [-7.978, 5.877, 9.969], [2.025, 6.962, 10.064], [-1.899, 7.178, 10.045], [5.871, 7.137, 10.193], [-5.996, 7.295, 10.245], [0.125, 9.918, 11.828], [-0.489, 4.363, 11.925], [-4.252, 4.64, 11.923], [4.429, 3.99, 12.02], [0.139, 7.284, 12.142], [3.739, 7.619, 12.184], [-4.359, 7.214, 13.19], [1.944, 9.878, 13.882], [-1.406, 9.972, 13.977], [-2.566, 4.282, 13.931], [0.856, 1.152, 14.107], [-1.7, 7.05, 14.094], [1.921, 6.996, 14.086], [5.484, 7.023, 14.097], [0.603, 4.5, 14.259], [3.562, 4.822, 14.351], [0.281, 8.021, 15.998], [3.651, 8.058, 15.983], [2.144, 2.472, 16.079], [-0.998, 2.398, 16.117], [-2.924, 8.161, 16.242], [-4.426, 5.373, 16.456], [0.42, 10.966, 16.592], [-1.232, 5.4, 16.643], [5.281, 5.482, 16.729], [1.998, 5.493, 16.839], [3.638, 3.67, 18.844], [0.408, 3.627, 18.755], [-1.229, 9.233, 18.732], [2.054, 9.245, 18.614], [-2.778, 3.56, 18.646], [3.642, 6.674, 19.233], [0.389, 6.658, 19.174], [6.844, 6.623, 19.098], [-5.956, 6.638, 19.029], [-2.828, 6.591, 19.091], [5.237, 4.879, 21.405], [1.98, 4.915, 21.367], [0.41, 10.521, 21.15], [-4.334, 4.829, 21.239], [-1.192, 4.9, 21.326], [5.299, 7.874, 21.651], [1.983, 7.933, 21.627], [0.432, 2.216, 21.575], [-4.377, 7.882, 21.609], [-1.191, 7.91, 21.637]]}, "structure_relaxed_in_r2scan": {"lattice_angstrom": [[8.015, 5.667, 0.0], [-8.015, 5.667, 0.0], [-4.595, 1.343, 42.958]], "species": ["Zr", "Zr", "Zr", "Zr", "Zr", "Zr", "Zr", "Zr", "Zr", "Zr", "Zr", "Zr", "Zr", "Zr", "Zr", "Zr", "Zr", "Zr", "Se", "Se", "Se", "Zr", "Zr", "Se", "Se", "Zn", "Zn", "Se", "Zn", "Se", "Zn", "Se", "Se", "Se", "Zn", "Zn", "Se", "Zn", "Se", "Se", "Se", "Zn", "Zn", "Zn", "Zn", "Zn", "Zn", "Zn", "Se", "Se", "Se", "Se", "Se", "Se", "Se", "Se", "Zn", "Zn", "Zn", "Zn", "Se", "Se", "Se", "Se", "Zn", "Zn", "Zn", "Zn", "Se", "Se", "Se", "Se", "Zn", "Zn", "Zn", "Zn", "Se", "Se", "Se", "Se", "Zn", "Zn", "Zn", "Zn", "Se", "Se", "Se", "Se", "Zn", "Zn", "Zn", "Zn", "Se", "Se", "Se", "Se", "Zn", "Zn", "Zn", "Zn", "Se", "Se", "Se", "Se", "Zn", "Zn", "Zn", "Zn", "Se", "Se", "Se", "Se", "Zn", "Zn", "Zn", "Zn", "Zn", "Zn", "Zn", "Zn", "Se", "Se", "Se", "Se", "Se", "Se", "Se", "Se", "Zr", "Zr", "Zr", "Zr", "Zr", "Zr", "Zn", "Se", "Zn", "Se", "Zr", "Zr", "Zr", "Zr", "Zr", "Zr", "Zr", "Zr", "Zr", "Zr", "Zr", "Zr", "Zr", "Zr", "Zr", "Zr", "Zr", "Zr", "Zr", "Zr", "Zr", "Zr", "Zr", "Zr", "Zr", "Zr", "Zr", "Zr", "Zr", "Zr", "Zr", "Zr"], "cartesian_positions_angstrom": [[-1.442, 4.834, -19.331], [0.054, 10.816, -19.116], [-4.416, 4.884, -19.014], [1.965, 5.179, -19.082], [5.126, 7.778, -19.018], [-4.703, 7.735, -18.947], [4.997, 4.662, -18.614], [-1.266, 7.681, -18.937], [0.3, 2.596, -18.536], [1.714, 8.336, -18.509], [0.3, 5.634, -16.755], [-6.343, 5.917, -16.59], [-2.283, 3.779, -16.583], [3.496, 6.809, -16.597], [-0.897, 9.188, -16.557], [6.567, 6.397, -16.519], [2.803, 3.474, -16.516], [-2.949, 6.768, -16.283], [0.223, 2.839, -15.875], [1.648, 8.819, -15.799], [2.179, 5.421, -14.701], [-4.431, 4.334, -14.55], [4.813, 4.604, -14.571], [5.131, 7.608, -14.361], [-5.104, 7.027, -14.385], [-0.175, 10.9, -14.315], [-1.409, 5.228, -14.325], [-1.572, 7.92, -14.186], [2.087, 2.815, -12.322], [-0.087, 4.155, -12.265], [-2.055, 2.744, -12.042], [0.079, 10.063, -11.953], [4.06, 4.25, -11.932], [-3.952, 4.317, -11.879], [-1.922, 8.616, -11.848], [2.036, 8.794, -11.504], [-6.01, 7.204, -10.104], [-0.052, 5.47, -10.187], [-1.939, 7.046, -10.01], [1.954, 6.973, -9.991], [6.001, 7.068, -10.005], [0.051, 11.439, -9.95], [4.024, 5.654, -9.963], [-4.038, 5.806, -9.933], [1.999, 2.84, -8.023], [1.99, 8.478, -8.008], [-1.97, 8.491, -8.015], [-2.01, 2.846, -8.014], [-0.005, 4.25, -8.04], [0.016, 9.93, -8.015], [-4.028, 4.257, -8.018], [4.025, 4.227, -7.983], [2.004, 7.084, -6.011], [-2.004, 7.084, -6.011], [-2.004, 1.417, -6.011], [2.004, 1.417, -6.011], [-4.007, 5.667, -6.011], [0.0, 0.0, -6.011], [0.0, 5.667, -6.011], [4.007, 5.667, -6.011], [-4.007, 4.25, -4.007], [0.0, 9.918, -4.007], [0.0, 4.25, -4.007], [4.007, 4.25, -4.007], [-2.004, 8.501, -4.007], [2.004, 2.834, -4.007], [2.004, 8.501, -4.007], [-2.004, 2.834, -4.007], [-2.004, 7.084, -2.004], [2.004, 1.417, -2.004], [2.004, 7.084, -2.004], [-2.004, 1.417, -2.004], [0.0, 0.0, -2.004], [4.007, 5.667, -2.004], [-4.007, 5.667, -2.004], [0.0, 5.667, -2.004], [0.0, 9.918, 0.0], [4.007, 4.25, 0.0], [-4.007, 4.25, 0.0], [0.0, 4.25, 0.0], [2.004, 2.834, 0.0], [-2.004, 2.834, 0.0], [-2.004, 8.501, 0.0], [2.004, 8.501, 0.0], [2.004, 1.417, 2.004], [-2.004, 1.417, 2.004], [-2.004, 7.084, 2.004], [2.004, 7.084, 2.004], [4.007, 5.667, 2.004], [0.0, 5.667, 2.004], [0.0, 0.0, 2.004], [-4.007, 5.667, 2.004], [4.007, 4.25, 4.007], [0.0, 4.25, 4.007], [0.0, 9.918, 4.007], [-4.007, 4.25, 4.007], [-2.004, 2.834, 4.007], [2.004, 8.501, 4.007], [2.004, 2.834, 4.007], [-2.004, 8.501, 4.007], [-2.004, 1.417, 6.011], [2.004, 7.084, 6.011], [2.004, 1.417, 6.011], [-2.004, 7.084, 6.011], [0.0, 5.667, 6.011], [-4.007, 5.667, 6.011], [4.007, 5.667, 6.011], [0.0, 0.0, 6.011], [-0.026, 4.11, 7.887], [4.023, 4.176, 7.936], [-4.024, 4.261, 8.011], [0.032, 9.994, 8.046], [-1.918, 8.525, 8.017], [1.987, 8.503, 8.064], [-2.093, 2.742, 8.102], [2.024, 2.763, 8.091], [-0.162, 5.532, 9.756], [-4.033, 5.931, 9.792], [4.156, 5.425, 9.969], [-7.993, 5.886, 10.015], [2.036, 6.952, 10.055], [-1.917, 7.178, 10.023], [5.872, 7.143, 10.189], [-6.002, 7.291, 10.221], [0.136, 9.923, 11.837], [-0.46, 4.411, 11.898], [-4.278, 4.642, 11.929], [4.426, 3.972, 12.006], [0.184, 7.293, 12.196], [3.701, 7.681, 12.24], [-4.383, 7.17, 13.179], [1.945, 9.873, 13.936], [-1.411, 9.937, 14.0], [-2.588, 4.33, 13.981], [0.884, 1.181, 14.091], [-1.675, 7.063, 14.101], [1.923, 6.994, 14.154], [5.509, 7.043, 14.078], [0.635, 4.484, 14.244], [3.547, 4.814, 14.335], [0.249, 8.042, 16.037], [3.7, 8.06, 16.008], [2.084, 2.436, 16.146], [-1.03, 2.371, 16.136], [-2.923, 8.065, 16.257], [-4.435, 5.427, 16.47], [0.407, 11.021, 16.624], [-1.234, 5.384, 16.643], [5.291, 5.432, 16.69], [1.986, 5.479, 16.784], [3.618, 3.656, 18.809], [0.412, 3.619, 18.75], [-1.227, 9.235, 18.755], [2.054, 9.262, 18.601], [-2.785, 3.58, 18.689], [3.653, 6.692, 19.166], [0.388, 6.678, 19.123], [6.828, 6.624, 19.083], [-5.94, 6.625, 19.056], [-2.836, 6.61, 19.134], [5.232, 4.833, 21.336], [2.003, 4.918, 21.286], [0.4, 10.546, 21.106], [-4.349, 4.776, 21.279], [-1.185, 4.912, 21.281], [5.312, 7.835, 21.619], [1.961, 7.926, 21.553], [0.417, 2.259, 21.56], [-4.388, 7.868, 21.568], [-1.137, 7.907, 21.691]]}}, {"contact_face": "(10-10)", "contact_strains_percent": [7.0, -4.8], "area_angstrom2": 68.1, "formula": "Se49Zn40Zr36", "electron_barrier_eV": 0.64, "hole_barrier_eV": 1.65, "interface_energy_J_per_m2": -1.15, "rough_electron_barriers_at_the_semiconductors_upper_and_lower_faces_from_the_field_in_its_middle_eV": [0.59, 0.69], "k_mesh": [4, 4, 1], "largest_force_eV_per_angstrom": 0.148, "relaxation_settled": false, "thickest_mixed_layer_angstrom": 3.4, "contact_atoms": 36, "contact_atoms_over_3.6_angstrom_from_the_semiconductors": 16, "structure_from_the_learned_potential": {"lattice_angstrom": [[4.007, 5.667, 0.0], [-8.015, 5.667, 0.0], [-1.468, -2.661, 42.785]], "species": ["Zr", "Zr", "Zr", "Zr", "Zr", "Zr", "Zr", "Zr", "Zr", "Zr", "Zr", "Se", "Se", "Zr", "Se", "Se", "Zn", "Se", "Se", "Se", "Se", "Zn", "Zn", "Zn", "Se", "Zn", "Zn", "Se", "Se", "Zn", "Zn", "Zn", "Zn", "Se", "Se", "Se", "Se", "Se", "Se", "Zn", "Zn", "Zn", "Se", "Se", "Se", "Zn", "Zn", "Zn", "Se", "Se", "Se", "Zn", "Zn", "Zn", "Se", "Se", "Se", "Zn", "Zn", "Zn", "Se", "Se", "Se", "Zn", "Zn", "Zn", "Se", "Se", "Se", "Zn", "Zn", "Zn", "Se", "Se", "Se", "Zn", "Zn", "Zn", "Se", "Se", "Se", "Zn", "Zn", "Zn", "Zn", "Zn", "Se", "Zn", "Se", "Se", "Zn", "Se", "Se", "Se", "Zr", "Zn", "Zr", "Se", "Zr", "Zr", "Zn", "Se", "Se", "Se", "Se", "Zr", "Zr", "Zr", "Zr", "Zr", "Zr", "Zr", "Zr", "Zr", "Zr", "Zr", "Zr", "Zr", "Zr", "Zr", "Zr", "Zr", "Zr", "Zr", "Zr"], "cartesian_positions_angstrom": [[2.974, 4.974, -19.575], [0.977, 2.076, -19.562], [-1.143, 7.546, -19.558], [-3.343, 4.526, -19.647], [-3.528, 8.842, -17.692], [0.803, 5.772, -17.671], [-5.539, 5.885, -17.737], [-1.295, 2.851, -17.72], [-2.316, 5.956, -17.192], [-0.347, 8.733, -16.877], [1.605, 2.946, -16.109], [-0.631, 4.525, -15.747], [-4.194, 7.108, -15.748], [3.658, 5.873, -15.837], [-2.234, 9.965, -15.591], [1.438, 7.375, -15.544], [1.618, 4.862, -14.029], [0.834, 1.693, -13.946], [-4.024, 4.389, -12.249], [-4.116, 9.814, -12.144], [0.086, 4.474, -11.984], [-6.136, 8.432, -11.844], [-2.001, 3.28, -11.69], [-1.989, 8.87, -11.602], [2.087, 7.168, -10.057], [-4.059, 11.195, -10.12], [-4.004, 5.619, -10.109], [-2.013, 7.089, -10.001], [-6.061, 6.954, -9.976], [0.067, 5.803, -9.953], [-6.021, 8.471, -8.017], [-2.013, 8.516, -7.986], [-1.981, 2.863, -7.985], [-4.001, 4.256, -8.045], [-4.037, 9.904, -8.028], [0.025, 4.281, -8.026], [-2.004, 7.084, -6.011], [-6.011, 7.084, -6.011], [-2.004, 1.417, -6.011], [-4.007, 5.667, -6.011], [-8.014, 5.667, -6.011], [0.0, 5.667, -6.011], [-4.007, 4.25, -4.007], [-4.007, 9.918, -4.007], [0.0, 4.25, -4.007], [-2.004, 8.501, -4.007], [-6.011, 8.501, -4.007], [-2.004, 2.834, -4.007], [-2.004, 7.084, -2.004], [-6.011, 7.084, -2.004], [-2.004, 1.417, -2.004], [-4.007, 5.667, -2.004], [-8.014, 5.667, -2.004], [0.0, 5.667, -2.004], [-4.007, 4.25, 0.0], [-4.007, 9.918, 0.0], [0.0, 4.25, 0.0], [-2.004, 8.501, 0.0], [-6.011, 8.501, 0.0], [-2.004, 2.834, 0.0], [-2.004, 7.084, 2.004], [-6.011, 7.084, 2.004], [-2.004, 1.417, 2.004], [-4.007, 5.667, 2.004], [-8.014, 5.667, 2.004], [0.0, 5.667, 2.004], [-4.007, 4.25, 4.007], [-4.007, 9.918, 4.007], [0.0, 4.25, 4.007], [-2.004, 8.501, 4.007], [-6.011, 8.501, 4.007], [-2.004, 2.834, 4.007], [-2.004, 7.084, 6.011], [-6.011, 7.084, 6.011], [-2.004, 1.417, 6.011], [-4.007, 5.667, 6.011], [-8.014, 5.667, 6.011], [0.0, 5.667, 6.011], [-4.007, 4.206, 7.967], [-4.008, 9.904, 8.022], [-0.002, 4.269, 8.06], [-1.971, 2.834, 7.974], [-6.028, 8.492, 8.022], [-2.025, 8.481, 8.044], [-3.994, 5.839, 9.7], [-3.942, 11.345, 9.973], [1.993, 7.035, 9.932], [-0.017, 5.59, 10.13], [-5.987, 7.161, 10.109], [-1.971, 7.153, 10.164], [-1.906, 2.85, 11.802], [-3.878, 4.602, 11.929], [-4.014, 9.985, 12.07], [-0.086, 4.318, 12.241], [-3.404, 7.386, 12.584], [-6.113, 8.418, 12.857], [-5.985, 5.488, 13.368], [1.452, 6.904, 13.561], [-3.612, 3.549, 14.504], [-0.944, 6.182, 14.503], [-2.171, 8.678, 14.851], [-3.818, 6.187, 15.027], [-1.075, 3.778, 15.44], [-7.443, 6.38, 15.499], [2.357, 3.758, 15.872], [2.053, 7.088, 16.177], [-5.592, 4.957, 16.804], [-3.616, 7.79, 17.156], [0.305, 4.949, 17.407], [-0.566, 7.846, 17.446], [-2.678, 4.692, 17.497], [-6.72, 7.792, 17.706], [-4.443, 10.719, 17.859], [-4.706, 6.289, 19.552], [-0.745, 3.344, 19.73], [-2.563, 9.178, 19.711], [1.506, 6.558, 19.563], [-7.522, 6.417, 20.608], [-3.634, 3.59, 20.459], [-5.611, 9.268, 20.335], [-1.598, 6.294, 20.138], [-5.632, 4.762, 22.505], [-1.804, 1.974, 22.491], [-3.756, 7.591, 22.275], [0.318, 4.832, 22.29]]}, "structure_relaxed_in_r2scan": {"lattice_angstrom": [[4.007, 5.667, 0.0], [-8.015, 5.667, 0.0], [-2.194, -2.76, 43.195]], "species": ["Zr", "Zr", "Zr", "Zr", "Zr", "Zr", "Zr", "Zr", "Zr", "Zr", "Zr", "Se", "Se", "Zr", "Se", "Se", "Zn", "Se", "Se", "Se", "Se", "Zn", "Zn", "Zn", "Se", "Zn", "Zn", "Se", "Se", "Zn", "Zn", "Zn", "Zn", "Se", "Se", "Se", "Se", "Se", "Se", "Zn", "Zn", "Zn", "Se", "Se", "Se", "Zn", "Zn", "Zn", "Se", "Se", "Se", "Zn", "Zn", "Zn", "Se", "Se", "Se", "Zn", "Zn", "Zn", "Se", "Se", "Se", "Zn", "Zn", "Zn", "Se", "Se", "Se", "Zn", "Zn", "Zn", "Se", "Se", "Se", "Zn", "Zn", "Zn", "Se", "Se", "Se", "Zn", "Zn", "Zn", "Zn", "Zn", "Se", "Zn", "Se", "Se", "Zn", "Se", "Se", "Se", "Zr", "Zn", "Zr", "Se", "Zr", "Zr", "Zn", "Se", "Se", "Se", "Se", "Zr", "Zr", "Zr", "Zr", "Zr", "Zr", "Zr", "Zr", "Zr", "Zr", "Zr", "Zr", "Zr", "Zr", "Zr", "Zr", "Zr", "Zr", "Zr", "Zr"], "cartesian_positions_angstrom": [[3.885, 4.873, -19.948], [1.831, 1.915, -19.433], [-0.004, 7.754, -19.875], [-2.225, 4.756, -20.067], [-2.237, 9.148, -18.049], [1.997, 6.149, -18.01], [-4.118, 6.074, -18.01], [-0.318, 3.37, -18.014], [-1.074, 6.302, -17.43], [0.75, 8.89, -17.065], [2.758, 3.257, -16.614], [0.666, 4.89, -16.006], [-2.982, 7.496, -16.017], [4.922, 6.317, -16.439], [-1.049, 10.337, -15.881], [2.705, 7.686, -15.839], [3.898, 4.566, -14.372], [1.976, 1.938, -14.34], [-4.025, 4.362, -12.193], [-4.038, 9.857, -11.932], [-0.046, 4.433, -12.18], [-6.19, 8.571, -12.045], [-2.005, 3.264, -11.564], [-1.912, 8.814, -11.507], [1.972, 7.097, -10.006], [-4.025, 11.39, -10.007], [-4.064, 5.656, -10.122], [-2.015, 7.031, -9.945], [-6.04, 7.11, -10.068], [0.003, 5.605, -10.085], [-6.025, 8.492, -8.031], [-2.014, 8.517, -7.983], [-2.022, 2.848, -7.994], [-4.025, 4.278, -8.041], [-4.024, 9.928, -8.02], [-0.004, 4.255, -8.017], [-2.004, 7.084, -6.011], [-6.011, 7.084, -6.011], [-2.004, 1.417, -6.011], [-4.007, 5.667, -6.011], [-8.014, 5.667, -6.011], [0.0, 5.667, -6.011], [-4.007, 4.25, -4.007], [-4.007, 9.918, -4.007], [0.0, 4.25, -4.007], [-2.004, 8.501, -4.007], [-6.011, 8.501, -4.007], [-2.004, 2.834, -4.007], [-2.004, 7.084, -2.004], [-6.011, 7.084, -2.004], [-2.004, 1.417, -2.004], [-4.007, 5.667, -2.004], [-8.014, 5.667, -2.004], [0.0, 5.667, -2.004], [-4.007, 4.25, 0.0], [-4.007, 9.918, 0.0], [0.0, 4.25, 0.0], [-2.004, 8.501, 0.0], [-6.011, 8.501, 0.0], [-2.004, 2.834, 0.0], [-2.004, 7.084, 2.004], [-6.011, 7.084, 2.004], [-2.004, 1.417, 2.004], [-4.007, 5.667, 2.004], [-8.014, 5.667, 2.004], [0.0, 5.667, 2.004], [-4.007, 4.25, 4.007], [-4.007, 9.918, 4.007], [0.0, 4.25, 4.007], [-2.004, 8.501, 4.007], [-6.011, 8.501, 4.007], [-2.004, 2.834, 4.007], [-2.004, 7.084, 6.011], [-6.011, 7.084, 6.011], [-2.004, 1.417, 6.011], [-4.007, 5.667, 6.011], [-8.014, 5.667, 6.011], [0.0, 5.667, 6.011], [-3.999, 4.205, 7.968], [-4.008, 9.902, 8.003], [-0.014, 4.28, 8.051], [-1.969, 2.82, 8.001], [-6.041, 8.511, 8.013], [-2.02, 8.481, 8.065], [-3.982, 5.803, 9.751], [-3.939, 11.319, 9.991], [1.998, 7.032, 9.96], [-0.014, 5.578, 10.166], [-5.992, 7.146, 10.024], [-1.969, 7.152, 10.166], [-1.898, 2.846, 11.857], [-3.764, 4.679, 12.013], [-3.884, 10.002, 12.084], [0.016, 4.224, 12.226], [-3.323, 7.468, 12.656], [-6.128, 8.177, 12.561], [-5.884, 5.304, 13.543], [1.623, 6.809, 13.593], [-3.41, 3.474, 14.577], [-0.724, 6.072, 14.616], [-1.954, 8.578, 14.93], [-3.608, 6.167, 15.018], [-0.885, 3.695, 15.608], [-7.229, 6.333, 15.655], [2.613, 3.682, 16.039], [2.228, 6.979, 16.216], [-5.288, 4.924, 16.879], [-3.388, 7.668, 17.26], [0.545, 4.899, 17.536], [-0.385, 7.745, 17.443], [-2.442, 4.521, 17.767], [-6.483, 7.71, 17.847], [-4.196, 10.654, 18.03], [-4.51, 6.324, 19.734], [-0.337, 3.28, 19.937], [-2.163, 9.154, 19.77], [1.725, 6.612, 19.588], [-7.416, 6.153, 20.812], [-3.276, 3.623, 20.649], [-5.297, 9.286, 20.471], [-1.385, 6.225, 20.226], [-5.317, 4.871, 22.641], [-1.376, 1.987, 22.655], [-3.36, 7.727, 22.349], [0.749, 4.959, 22.375]]}}, {"contact_face": "(0001)", "contact_strains_percent": [0.9, -1.2], "area_angstrom2": 90.8, "formula": "Se55Zn46Zr70", "electron_barrier_eV": 0.41, "hole_barrier_eV": 1.88, "interface_energy_J_per_m2": -0.5, "rough_electron_barriers_at_the_semiconductors_upper_and_lower_faces_from_the_field_in_its_middle_eV": [0.17, 0.64], "k_mesh": [6, 2, 1], "largest_force_eV_per_angstrom": 0.067, "relaxation_settled": true, "thickest_mixed_layer_angstrom": 1.3, "contact_atoms": 70, "contact_atoms_over_3.6_angstrom_from_the_semiconductors": 46, "structure_from_the_learned_potential": {"lattice_angstrom": [[0.0, 5.667, 0.0], [-16.029, 0.0, 0.0], [-0.552, 0.795, 43.638]], "species": ["Zr", "Zr", "Zr", "Zr", "Zr", "Zr", "Zr", "Zr", "Zr", "Zr", "Zr", "Zr", "Se", "Zr", "Zr", "Zr", "Se", "Zr", "Zr", "Zr", "Zr", "Se", "Se", "Se", "Se", "Se", "Se", "Se", "Se", "Zn", "Zn", "Zn", "Zn", "Zn", "Zn", "Zn", "Zn", "Se", "Se", "Se", "Se", "Se", "Se", "Se", "Se", "Zn", "Zn", "Zn", "Zn", "Se", "Se", "Se", "Se", "Zn", "Zn", "Zn", "Zn", "Se", "Se", "Se", "Se", "Zn", "Zn", "Zn", "Zn", "Se", "Se", "Se", "Se", "Zn", "Zn", "Zn", "Zn", "Se", "Se", "Se", "Se", "Zn", "Zn", "Zn", "Zn", "Se", "Se", "Se", "Se", "Zn", "Zn", "Zn", "Zn", "Se", "Se", "Se", "Se", "Zn", "Zn", "Zn", "Zn", "Se", "Se", "Se", "Zn", "Zn", "Se", "Zn", "Zn", "Zn", "Se", "Se", "Se", "Zn", "Zn", "Zn", "Se", "Zr", "Zn", "Zn", "Se", "Se", "Se", "Se", "Se", "Zr", "Zr", "Zr", "Zr", "Zr", "Zr", "Zr", "Zr", "Zr", "Zr", "Zr", "Zr", "Zr", "Zr", "Zr", "Zr", "Zr", "Zr", "Zr", "Zr", "Zr", "Zr", "Zr", "Zr", "Zr", "Zr", "Zr", "Zr", "Zr", "Zr", "Zr", "Zr", "Zr", "Zr", "Zr", "Zr", "Zr", "Zr", "Zr", "Zr", "Zr", "Zr", "Zr", "Zr", "Zr", "Zr", "Zr", "Zr", "Zr", "Zr"], "cartesian_positions_angstrom": [[-6.004, 4.739, -16.627], [-9.394, 4.857, -16.432], [-2.867, 4.785, -16.365], [-12.526, 4.864, -16.271], [-13.966, 2.087, -16.178], [-15.786, 5.068, -16.231], [-1.146, 2.174, -16.027], [-4.462, 1.814, -16.036], [-7.696, 2.201, -15.91], [-10.877, 1.905, -15.747], [-7.653, 5.275, -14.073], [-4.782, 4.553, -14.018], [-15.386, 1.323, -13.906], [-10.793, 4.387, -13.768], [-14.502, 4.191, -13.726], [-1.766, 5.569, -13.416], [-4.116, 1.541, -13.381], [-9.599, 1.558, -12.798], [-12.67, 1.463, -13.035], [-1.762, 2.764, -12.869], [-6.582, 2.269, -12.783], [-8.64, 3.992, -11.912], [-12.586, 4.251, -11.9], [-16.08, 4.3, -11.658], [-3.617, 4.327, -11.684], [-10.114, 1.29, -10.08], [-13.989, 1.488, -10.173], [-6.083, 1.404, -10.14], [-1.945, 1.578, -10.119], [-8.061, 5.608, -9.946], [-3.933, 0.207, -9.823], [-12.172, 5.637, -9.785], [-16.008, 5.864, -9.777], [-10.002, 2.77, -8.048], [-6.015, 2.794, -8.053], [-14.023, 2.785, -8.054], [-1.996, 2.88, -8.012], [-8.021, 4.197, -8.004], [-4.03, 4.26, -8.001], [-15.998, 4.254, -7.97], [-12.011, 4.159, -7.944], [-14.025, 1.417, -6.011], [-10.018, 1.417, -6.011], [-6.011, 1.417, -6.011], [-2.004, 1.417, -6.011], [-12.022, 0.0, -6.011], [-8.014, 0.0, -6.011], [-4.007, 0.0, -6.011], [0.0, 0.0, -6.011], [-12.022, 4.25, -4.007], [-8.014, 4.25, -4.007], [-4.007, 4.25, -4.007], [0.0, 4.25, -4.007], [-10.018, 2.834, -4.007], [-6.011, 2.834, -4.007], [-2.004, 2.834, -4.007], [-14.025, 2.834, -4.007], [-10.018, 1.417, -2.004], [-6.011, 1.417, -2.004], [-2.004, 1.417, -2.004], [-14.025, 1.417, -2.004], [-8.014, 0.0, -2.004], [-4.007, 0.0, -2.004], [0.0, 0.0, -2.004], [-12.022, 0.0, -2.004], [-8.014, 4.25, 0.0], [-4.007, 4.25, 0.0], [0.0, 4.25, 0.0], [-12.022, 4.25, 0.0], [-6.011, 2.834, 0.0], [-2.004, 2.834, 0.0], [-14.025, 2.834, 0.0], [-10.018, 2.834, 0.0], [-6.011, 1.417, 2.004], [-2.004, 1.417, 2.004], [-14.025, 1.417, 2.004], [-10.018, 1.417, 2.004], [-4.007, 0.0, 2.004], [0.0, 0.0, 2.004], [-12.022, 0.0, 2.004], [-8.014, 0.0, 2.004], [-4.007, 4.25, 4.007], [0.0, 4.25, 4.007], [-12.022, 4.25, 4.007], [-8.014, 4.25, 4.007], [-2.004, 2.834, 4.007], [-14.025, 2.834, 4.007], [-10.018, 2.834, 4.007], [-6.011, 2.834, 4.007], [-2.004, 1.417, 6.011], [-14.025, 1.417, 6.011], [-10.018, 1.417, 6.011], [-6.011, 1.417, 6.011], [0.0, 0.0, 6.011], [-12.022, 0.0, 6.011], [-8.014, 0.0, 6.011], [-4.007, 0.0, 6.011], [-0.046, 4.15, 7.959], [-8.003, 4.254, 8.045], [-12.025, 4.269, 8.086], [-13.994, 2.856, 7.939], [-5.979, 2.904, 7.948], [-3.969, 4.307, 8.133], [-10.02, 2.894, 7.932], [-2.06, 2.776, 8.021], [-0.122, 5.704, 9.721], [-14.121, 1.299, 9.795], [-10.01, 1.415, 9.889], [-5.995, 1.439, 9.934], [-3.963, 5.746, 10.143], [-8.001, 5.689, 10.002], [-12.002, 5.66, 10.12], [-1.926, 1.575, 10.209], [-15.686, 2.242, 11.937], [-9.833, 1.968, 12.212], [-6.237, 1.972, 12.264], [-4.038, 5.111, 12.575], [-11.522, 4.83, 12.474], [-7.946, 4.861, 12.402], [-15.752, 4.998, 12.496], [-13.195, 2.01, 12.688], [-1.825, 0.683, 14.039], [-9.755, 3.896, 14.306], [-13.216, 3.95, 14.426], [-3.289, 3.437, 14.549], [-8.121, 1.076, 14.422], [-11.464, 1.064, 14.452], [-4.95, 1.027, 14.632], [-6.411, 3.857, 14.387], [-14.751, 1.007, 14.64], [-0.376, 3.55, 14.757], [-3.307, 5.503, 16.917], [-11.412, 2.924, 16.908], [-9.804, 5.73, 16.938], [-8.192, 2.886, 16.91], [-6.643, 5.65, 17.006], [-0.237, 5.612, 17.085], [-1.865, 2.583, 17.151], [-13.01, 5.686, 17.067], [-5.051, 2.859, 17.115], [-14.564, 2.845, 17.161], [-3.392, 3.77, 19.68], [-1.805, 0.907, 19.669], [-6.636, 3.791, 19.643], [-4.98, 0.913, 19.58], [-9.812, 3.836, 19.571], [-8.209, 1.005, 19.584], [-12.985, 3.802, 19.685], [-11.407, 1.021, 19.603], [-0.19, 3.764, 19.717], [-14.634, 0.943, 19.68], [-3.392, 5.622, 22.201], [-1.781, 2.813, 22.306], [-6.626, 5.65, 22.154], [-4.999, 2.815, 22.214], [-9.83, 5.634, 22.174], [-8.233, 2.821, 22.216], [-13.013, 5.668, 22.218], [-11.386, 2.824, 22.249], [-0.183, 5.63, 22.263], [-14.608, 2.826, 22.302], [-3.41, 3.729, 24.901], [-1.79, 0.986, 24.818], [-6.603, 3.653, 24.817], [-4.968, 0.93, 24.677], [-9.79, 3.745, 24.898], [-8.249, 0.973, 24.729], [-12.948, 3.82, 24.873], [-11.468, 1.02, 24.803], [-0.192, 3.805, 24.944], [-14.638, 0.953, 24.816]]}, "structure_relaxed_in_r2scan": {"lattice_angstrom": [[0.0, 5.667, 0.0], [-16.029, 0.0, 0.0], [-0.598, 0.801, 43.554]], "species": ["Zr", "Zr", "Zr", "Zr", "Zr", "Zr", "Zr", "Zr", "Zr", "Zr", "Zr", "Zr", "Se", "Zr", "Zr", "Zr", "Se", "Zr", "Zr", "Zr", "Zr", "Se", "Se", "Se", "Se", "Se", "Se", "Se", "Se", "Zn", "Zn", "Zn", "Zn", "Zn", "Zn", "Zn", "Zn", "Se", "Se", "Se", "Se", "Se", "Se", "Se", "Se", "Zn", "Zn", "Zn", "Zn", "Se", "Se", "Se", "Se", "Zn", "Zn", "Zn", "Zn", "Se", "Se", "Se", "Se", "Zn", "Zn", "Zn", "Zn", "Se", "Se", "Se", "Se", "Zn", "Zn", "Zn", "Zn", "Se", "Se", "Se", "Se", "Zn", "Zn", "Zn", "Zn", "Se", "Se", "Se", "Se", "Zn", "Zn", "Zn", "Zn", "Se", "Se", "Se", "Se", "Zn", "Zn", "Zn", "Zn", "Se", "Se", "Se", "Zn", "Zn", "Se", "Zn", "Zn", "Zn", "Se", "Se", "Se", "Zn", "Zn", "Zn", "Se", "Zr", "Zn", "Zn", "Se", "Se", "Se", "Se", "Se", "Zr", "Zr", "Zr", "Zr", "Zr", "Zr", "Zr", "Zr", "Zr", "Zr", "Zr", "Zr", "Zr", "Zr", "Zr", "Zr", "Zr", "Zr", "Zr", "Zr", "Zr", "Zr", "Zr", "Zr", "Zr", "Zr", "Zr", "Zr", "Zr", "Zr", "Zr", "Zr", "Zr", "Zr", "Zr", "Zr", "Zr", "Zr", "Zr", "Zr", "Zr", "Zr", "Zr", "Zr", "Zr", "Zr", "Zr", "Zr", "Zr", "Zr"], "cartesian_positions_angstrom": [[-5.943, 4.839, -16.626], [-9.346, 4.941, -16.368], [-2.751, 4.636, -16.111], [-12.472, 4.961, -16.268], [-13.904, 2.157, -16.08], [-15.761, 5.022, -16.153], [-1.149, 1.946, -16.302], [-4.242, 1.852, -15.931], [-7.597, 2.283, -15.792], [-10.824, 1.957, -15.819], [-7.637, 5.178, -14.001], [-4.825, 4.643, -13.954], [-15.375, 1.453, -13.921], [-10.74, 4.46, -13.787], [-14.369, 4.482, -13.735], [-1.778, 5.868, -13.254], [-4.16, 1.661, -13.311], [-9.471, 1.612, -12.963], [-12.616, 1.425, -12.889], [-1.809, 3.089, -13.281], [-6.6, 2.306, -12.646], [-8.628, 3.977, -11.801], [-12.516, 4.253, -11.877], [-16.063, 4.307, -11.743], [-3.58, 4.39, -11.682], [-10.167, 1.323, -10.163], [-13.99, 1.475, -10.166], [-6.096, 1.392, -10.047], [-1.953, 1.59, -10.108], [-8.114, 5.652, -9.966], [-3.919, 0.223, -9.79], [-12.157, 5.621, -9.778], [-16.041, 5.849, -9.84], [-10.002, 2.742, -8.112], [-6.036, 2.83, -8.039], [-14.032, 2.788, -8.082], [-1.981, 2.877, -8.036], [-8.048, 4.212, -7.992], [-4.026, 4.25, -7.974], [-15.994, 4.262, -7.976], [-12.009, 4.149, -7.921], [-14.025, 1.417, -6.011], [-10.018, 1.417, -6.011], [-6.011, 1.417, -6.011], [-2.004, 1.417, -6.011], [-12.022, 0.0, -6.011], [-8.014, 0.0, -6.011], [-4.007, 0.0, -6.011], [0.0, 0.0, -6.011], [-12.022, 4.25, -4.007], [-8.014, 4.25, -4.007], [-4.007, 4.25, -4.007], [0.0, 4.25, -4.007], [-10.018, 2.834, -4.007], [-6.011, 2.834, -4.007], [-2.004, 2.834, -4.007], [-14.025, 2.834, -4.007], [-10.018, 1.417, -2.004], [-6.011, 1.417, -2.004], [-2.004, 1.417, -2.004], [-14.025, 1.417, -2.004], [-8.014, 0.0, -2.004], [-4.007, 0.0, -2.004], [0.0, 0.0, -2.004], [-12.022, 0.0, -2.004], [-8.014, 4.25, 0.0], [-4.007, 4.25, 0.0], [0.0, 4.25, 0.0], [-12.022, 4.25, 0.0], [-6.011, 2.834, 0.0], [-2.004, 2.834, 0.0], [-14.025, 2.834, 0.0], [-10.018, 2.834, 0.0], [-6.011, 1.417, 2.004], [-2.004, 1.417, 2.004], [-14.025, 1.417, 2.004], [-10.018, 1.417, 2.004], [-4.007, 0.0, 2.004], [0.0, 0.0, 2.004], [-12.022, 0.0, 2.004], [-8.014, 0.0, 2.004], [-4.007, 4.25, 4.007], [0.0, 4.25, 4.007], [-12.022, 4.25, 4.007], [-8.014, 4.25, 4.007], [-2.004, 2.834, 4.007], [-14.025, 2.834, 4.007], [-10.018, 2.834, 4.007], [-6.011, 2.834, 4.007], [-2.004, 1.417, 6.011], [-14.025, 1.417, 6.011], [-10.018, 1.417, 6.011], [-6.011, 1.417, 6.011], [0.0, 0.0, 6.011], [-12.022, 0.0, 6.011], [-8.014, 0.0, 6.011], [-4.007, 0.0, 6.011], [-0.047, 4.129, 7.917], [-7.994, 4.279, 8.046], [-12.011, 4.291, 8.079], [-13.972, 2.868, 7.953], [-5.979, 2.898, 7.986], [-3.968, 4.305, 8.114], [-10.008, 2.892, 7.962], [-2.068, 2.756, 8.061], [-0.124, 5.743, 9.625], [-14.139, 1.324, 9.797], [-9.993, 1.439, 9.909], [-5.981, 1.448, 9.959], [-3.95, 5.752, 10.142], [-7.99, 5.689, 10.067], [-12.017, 5.715, 10.138], [-1.924, 1.549, 10.207], [-15.719, 2.242, 12.042], [-9.941, 2.379, 12.13], [-5.756, 2.076, 12.297], [-4.07, 5.11, 12.563], [-11.518, 4.731, 12.403], [-7.95, 4.674, 12.354], [-15.703, 4.967, 12.535], [-13.19, 1.95, 12.681], [-1.873, 0.591, 14.083], [-9.758, 3.866, 14.401], [-13.259, 3.903, 14.407], [-3.311, 3.33, 14.407], [-8.174, 1.003, 14.302], [-11.411, 0.994, 14.382], [-4.986, 0.962, 14.71], [-6.403, 3.779, 14.417], [-14.736, 1.003, 14.646], [-0.399, 3.492, 14.796], [-3.251, 5.328, 16.865], [-11.476, 2.866, 16.865], [-9.831, 5.74, 16.954], [-8.176, 2.737, 16.876], [-6.809, 5.576, 16.934], [-0.268, 5.662, 17.03], [-2.007, 2.458, 17.048], [-13.015, 5.624, 16.976], [-5.079, 2.939, 17.131], [-14.558, 2.833, 17.167], [-3.402, 3.758, 19.682], [-1.86, 0.941, 19.647], [-6.709, 3.838, 19.637], [-5.033, 0.855, 19.467], [-9.847, 3.742, 19.52], [-8.21, 0.982, 19.594], [-12.983, 3.812, 19.647], [-11.468, 1.0, 19.571], [-0.279, 3.724, 19.612], [-14.629, 0.875, 19.617], [-3.444, 5.708, 22.12], [-1.761, 2.864, 22.305], [-6.568, 5.674, 22.219], [-5.044, 2.785, 22.162], [-9.848, 5.614, 22.132], [-8.261, 2.881, 22.229], [-13.048, 5.693, 22.233], [-11.389, 2.861, 22.245], [-0.198, 5.622, 22.186], [-14.623, 2.838, 22.224], [-3.54, 3.81, 24.82], [-1.829, 0.796, 24.76], [-6.612, 3.581, 24.861], [-4.877, 1.01, 24.739], [-9.782, 3.798, 24.928], [-8.343, 1.021, 24.68], [-12.996, 3.754, 24.873], [-11.452, 0.973, 24.722], [-0.078, 3.824, 24.88], [-14.74, 1.035, 24.844]]}}, {"contact_face": "(0001)", "contact_strains_percent": [2.9, 0.9], "area_angstrom2": 113.5, "formula": "Se68Zn58Zr84", "electron_barrier_eV": 0.34, "hole_barrier_eV": 1.95, "interface_energy_J_per_m2": -0.51, "rough_electron_barriers_at_the_semiconductors_upper_and_lower_faces_from_the_field_in_its_middle_eV": [0.46, 0.22], "depth_of_the_deepest_atom_whose_bonding_differs_from_the_bulks_angstrom": 3.8, "k_mesh": [4, 2, 1], "largest_force_eV_per_angstrom": 0.058, "relaxation_settled": true, "thickest_mixed_layer_angstrom": 3.1, "contact_atoms": 84, "contact_atoms_over_3.6_angstrom_from_the_semiconductors": 48, "structure_from_the_learned_potential": {"lattice_angstrom": [[-8.015, 5.667, 0.0], [-4.007, -11.334, 0.0], [2.35, -4.145, 43.215]], "species": ["Zr", "Zr", "Zr", "Zr", "Zr", "Zr", "Zr", "Zr", "Zr", "Zr", "Zr", "Zr", "Se", "Zr", "Se", "Zr", "Zr", "Zr", "Zr", "Zr", "Zr", "Zr", "Zr", "Zr", "Se", "Se", "Se", "Se", "Se", "Zr", "Zn", "Zr", "Se", "Se", "Zn", "Se", "Se", "Se", "Zn", "Zn", "Zn", "Zn", "Zn", "Zn", "Zn", "Zn", "Se", "Se", "Se", "Zn", "Se", "Se", "Se", "Se", "Se", "Se", "Se", "Zn", "Zn", "Zn", "Zn", "Zn", "Se", "Se", "Se", "Se", "Se", "Zn", "Zn", "Zn", "Zn", "Zn", "Se", "Se", "Se", "Se", "Se", "Zn", "Zn", "Zn", "Zn", "Zn", "Se", "Se", "Se", "Se", "Se", "Zn", "Zn", "Zn", "Zn", "Zn", "Se", "Se", "Se", "Se", "Se", "Zn", "Zn", "Zn", "Zn", "Zn", "Se", "Se", "Se", "Se", "Se", "Zn", "Zn", "Zn", "Zn", "Zn", "Se", "Se", "Se", "Se", "Se", "Zn", "Zn", "Zn", "Zn", "Zn", "Se", "Se", "Se", "Zn", "Zn", "Se", "Zn", "Se", "Zn", "Zn", "Zn", "Zn", "Zn", "Zn", "Se", "Se", "Se", "Se", "Zn", "Zr", "Se", "Se", "Se", "Zn", "Zn", "Se", "Zr", "Se", "Zr", "Zr", "Zr", "Zr", "Zr", "Zr", "Zr", "Zr", "Zr", "Zr", "Se", "Se", "Zr", "Zr", "Zr", "Zr", "Zr", "Zr", "Zr", "Zr", "Zr", "Zr", "Zr", "Zr", "Zr", "Zr", "Zr", "Zr", "Zr", "Zr", "Zr", "Zr", "Zr", "Zr", "Zr", "Zr", "Zr", "Zr", "Zr", "Zr", "Zr", "Zr", "Zr", "Zr", "Zr", "Zr", "Zr", "Zr", "Zr", "Zr", "Zr", "Zr", "Zr", "Zr", "Zr", "Zr", "Zr", "Zr", "Zr", "Zr"], "cartesian_positions_angstrom": [[-4.369, -9.991, -16.982], [-9.462, -6.314, -16.821], [-6.736, -7.961, -16.769], [-8.248, 3.814, -16.742], [-3.193, -3.322, -16.749], [-8.676, 0.131, -16.701], [-3.988, -6.268, -16.712], [-6.144, -1.591, -16.648], [-5.569, 1.771, -16.602], [-3.175, -0.243, -16.595], [-9.534, -2.997, -16.613], [-6.657, -4.556, -16.568], [-7.868, 1.943, -14.788], [-3.915, -8.011, -14.583], [-8.821, -5.042, -14.511], [-4.82, -3.008, -14.267], [-11.615, -5.124, -14.292], [-2.849, 1.609, -14.204], [-7.802, -2.595, -14.184], [-2.223, -5.179, -14.115], [-6.396, -6.261, -14.058], [-1.753, -1.779, -14.065], [-5.8, 3.54, -14.01], [-6.11, 0.05, -14.004], [-3.874, -0.639, -12.62], [-4.065, -6.339, -12.395], [-8.266, -0.756, -12.329], [-7.726, -7.851, -12.271], [-7.727, 4.534, -12.156], [-7.987, 1.897, -12.062], [-2.852, -3.414, -12.066], [-5.263, -8.652, -11.954], [-6.018, -4.061, -10.219], [-10.0, -4.085, -10.215], [-4.083, -0.035, -10.136], [-6.07, 1.447, -10.072], [-1.947, -4.17, -9.879], [-1.963, 1.233, -9.845], [-4.102, -5.497, -9.898], [-11.814, -5.624, -9.879], [-7.977, -0.077, -9.817], [-7.995, -5.329, -9.741], [-10.052, -2.917, -8.067], [-5.988, -2.905, -8.054], [-5.999, 2.793, -8.004], [-6.002, -8.482, -7.97], [-4.053, -1.393, -8.082], [-8.018, -7.077, -8.072], [-4.003, -7.074, -8.064], [-2.018, -2.717, -7.897], [-7.961, 4.23, -7.991], [-8.031, -1.512, -7.961], [-6.011, -4.25, -6.011], [-6.011, 1.417, -6.011], [-2.004, -4.25, -6.011], [-6.011, -9.918, -6.011], [-10.018, -4.25, -6.011], [-4.007, 0.0, -6.011], [-8.014, -5.667, -6.011], [0.0, 0.0, -6.011], [-4.007, -5.667, -6.011], [-8.014, 0.0, -6.011], [-4.007, -1.417, -4.007], [-8.014, -7.084, -4.007], [-8.014, 4.25, -4.007], [-4.007, -7.084, -4.007], [-8.014, -1.417, -4.007], [-6.011, -8.501, -4.007], [-6.011, -2.834, -4.007], [-10.018, -2.834, -4.007], [-2.004, -2.834, -4.007], [-6.011, 2.834, -4.007], [-6.011, -9.918, -2.004], [-6.011, -4.25, -2.004], [-10.018, -4.25, -2.004], [-2.004, -4.25, -2.004], [-6.011, 1.417, -2.004], [-4.007, -5.667, -2.004], [-4.007, 0.0, -2.004], [-8.014, 0.0, -2.004], [-4.007, -11.334, -2.004], [-8.014, -5.667, -2.004], [-4.007, -7.084, 0.0], [-4.007, -1.417, 0.0], [-8.014, -1.417, 0.0], [-8.014, 4.25, 0.0], [-8.014, -7.084, 0.0], [-2.004, -2.834, 0.0], [-6.011, -8.501, 0.0], [-6.011, 2.834, 0.0], [-10.018, -2.834, 0.0], [-6.011, -2.834, 0.0], [-2.004, -4.25, 2.004], [-6.011, -9.918, 2.004], [-6.011, 1.417, 2.004], [-10.018, -4.25, 2.004], [-6.011, -4.25, 2.004], [-4.007, -11.334, 2.004], [-4.007, -5.667, 2.004], [-8.014, -5.667, 2.004], [-8.014, 0.0, 2.004], [-4.007, 0.0, 2.004], [-8.014, 4.25, 4.007], [-4.007, -7.084, 4.007], [-8.014, -7.084, 4.007], [-8.014, -1.417, 4.007], [-4.007, -1.417, 4.007], [-10.018, -2.834, 4.007], [-2.004, -2.834, 4.007], [-6.011, -2.834, 4.007], [-6.011, 2.834, 4.007], [-6.011, -8.501, 4.007], [-10.018, -4.25, 6.011], [-2.004, -4.25, 6.011], [-6.011, -4.25, 6.011], [-6.011, 1.417, 6.011], [-6.011, -9.918, 6.011], [-8.014, 0.0, 6.011], [-4.007, -11.334, 6.011], [-4.007, 0.0, 6.011], [-8.014, -5.667, 6.011], [-4.007, -5.667, 6.011], [-3.953, -1.508, 7.911], [-8.035, -1.521, 7.954], [-8.042, -6.968, 8.032], [-6.104, 3.018, 7.887], [-1.838, -2.72, 7.872], [-4.096, -7.208, 8.191], [-6.002, -2.879, 8.053], [-8.013, 4.465, 8.218], [-10.071, -2.898, 8.066], [-6.204, -8.631, 8.245], [-3.099, 0.523, 8.842], [-7.985, 0.056, 9.758], [-3.962, -5.454, 9.868], [-7.804, -5.378, 9.847], [-5.94, 1.42, 9.763], [-1.912, -4.158, 9.843], [-5.848, -4.022, 10.255], [-9.858, -4.282, 10.576], [-7.699, 4.762, 11.13], [-3.69, 1.54, 11.286], [-5.154, -10.204, 11.404], [-7.029, -7.155, 11.651], [-8.073, -1.303, 11.77], [-6.381, 2.561, 11.884], [-9.067, 2.572, 11.88], [-4.152, -1.086, 12.195], [-9.209, -5.783, 12.744], [-3.428, -6.034, 12.795], [-10.005, -2.693, 13.139], [-5.124, -8.345, 13.423], [-5.972, -5.353, 13.416], [-6.295, -2.128, 13.586], [-2.117, -0.08, 13.732], [-8.687, 0.284, 13.842], [-3.127, -3.272, 13.868], [-8.104, -8.268, 13.961], [-7.666, 3.499, 13.972], [-5.406, 0.707, 13.995], [-11.464, -5.007, 14.164], [-8.057, -3.989, 14.358], [-3.526, -5.991, 15.631], [-9.478, -5.48, 16.09], [-8.951, -1.994, 16.129], [-6.465, -6.994, 16.207], [-5.984, -3.857, 16.25], [-3.193, 1.263, 16.323], [-3.618, -1.833, 16.326], [-4.002, -9.02, 16.314], [-9.082, 1.589, 16.345], [-6.397, -0.51, 16.375], [-5.962, 2.726, 16.43], [-0.596, -0.815, 16.455], [-11.254, -5.042, 18.814], [-5.99, -8.854, 18.866], [-2.423, -0.77, 18.933], [-2.9, -4.049, 18.742], [-2.978, -7.323, 18.686], [-8.634, -7.003, 18.767], [-5.07, 1.049, 18.904], [-5.459, -2.193, 18.884], [-5.655, -5.611, 18.863], [-7.786, 3.0, 18.895], [-8.134, -0.265, 18.862], [-8.316, -3.697, 18.706], [-0.433, -0.867, 21.398], [-3.101, 0.991, 21.401], [-3.464, -2.375, 21.42], [-3.749, -5.686, 21.338], [-4.111, -8.894, 21.375], [-5.842, 2.896, 21.361], [-6.131, -0.476, 21.429], [-6.423, -3.794, 21.387], [-6.845, -7.096, 21.41], [-8.867, 1.444, 21.385], [-9.107, -1.919, 21.316], [-9.423, -5.156, 21.344], [-11.432, -4.952, 23.905], [-6.048, -8.776, 23.993], [-2.397, -0.823, 23.916], [-2.729, -4.176, 23.987], [-2.933, -7.452, 23.944], [-8.808, -6.816, 23.93], [-5.004, 1.176, 23.852], [-5.324, -2.236, 24.02], [-5.69, -5.636, 23.964], [-7.857, 2.966, 23.923], [-7.978, -0.263, 23.938], [-8.275, -3.616, 23.909]]}, "structure_relaxed_in_r2scan": {"lattice_angstrom": [[-8.015, 5.667, 0.0], [-4.007, -11.334, 0.0], [2.297, -4.165, 43.115]], "species": ["Zr", "Zr", "Zr", "Zr", "Zr", "Zr", "Zr", "Zr", "Zr", "Zr", "Zr", "Zr", "Se", "Zr", "Se", "Zr", "Zr", "Zr", "Zr", "Zr", "Zr", "Zr", "Zr", "Zr", "Se", "Se", "Se", "Se", "Se", "Zr", "Zn", "Zr", "Se", "Se", "Zn", "Se", "Se", "Se", "Zn", "Zn", "Zn", "Zn", "Zn", "Zn", "Zn", "Zn", "Se", "Se", "Se", "Zn", "Se", "Se", "Se", "Se", "Se", "Se", "Se", "Zn", "Zn", "Zn", "Zn", "Zn", "Se", "Se", "Se", "Se", "Se", "Zn", "Zn", "Zn", "Zn", "Zn", "Se", "Se", "Se", "Se", "Se", "Zn", "Zn", "Zn", "Zn", "Zn", "Se", "Se", "Se", "Se", "Se", "Zn", "Zn", "Zn", "Zn", "Zn", "Se", "Se", "Se", "Se", "Se", "Zn", "Zn", "Zn", "Zn", "Zn", "Se", "Se", "Se", "Se", "Se", "Zn", "Zn", "Zn", "Zn", "Zn", "Se", "Se", "Se", "Se", "Se", "Zn", "Zn", "Zn", "Zn", "Zn", "Se", "Se", "Se", "Zn", "Zn", "Se", "Zn", "Se", "Zn", "Zn", "Zn", "Zn", "Zn", "Zn", "Se", "Se", "Se", "Se", "Zn", "Zr", "Se", "Se", "Se", "Zn", "Zn", "Se", "Zr", "Se", "Zr", "Zr", "Zr", "Zr", "Zr", "Zr", "Zr", "Zr", "Zr", "Zr", "Se", "Se", "Zr", "Zr", "Zr", "Zr", "Zr", "Zr", "Zr", "Zr", "Zr", "Zr", "Zr", "Zr", "Zr", "Zr", "Zr", "Zr", "Zr", "Zr", "Zr", "Zr", "Zr", "Zr", "Zr", "Zr", "Zr", "Zr", "Zr", "Zr", "Zr", "Zr", "Zr", "Zr", "Zr", "Zr", "Zr", "Zr", "Zr", "Zr", "Zr", "Zr", "Zr", "Zr", "Zr", "Zr", "Zr", "Zr", "Zr", "Zr"], "cartesian_positions_angstrom": [[-4.317, -9.958, -16.968], [-9.392, -6.275, -16.817], [-6.75, -7.964, -16.756], [-8.194, 3.887, -16.803], [-3.085, -3.304, -16.722], [-8.676, 0.075, -16.662], [-3.933, -6.334, -16.712], [-6.091, -1.565, -16.633], [-5.627, 1.771, -16.657], [-3.142, -0.188, -16.605], [-9.45, -3.027, -16.637], [-6.543, -4.537, -16.538], [-7.944, 1.986, -14.824], [-3.863, -8.045, -14.589], [-8.711, -5.024, -14.479], [-4.735, -2.9, -14.27], [-11.49, -5.116, -14.342], [-2.793, 1.646, -14.226], [-7.767, -2.535, -14.182], [-2.316, -5.14, -14.086], [-6.356, -6.343, -14.054], [-1.696, -1.649, -14.056], [-5.74, 3.5, -14.026], [-6.113, 0.114, -13.999], [-3.885, -0.596, -12.612], [-4.085, -6.44, -12.335], [-8.307, -0.676, -12.347], [-7.658, -7.884, -12.222], [-7.638, 4.6, -12.186], [-7.929, 1.962, -12.108], [-2.744, -3.3, -12.072], [-5.128, -8.841, -11.98], [-6.06, -4.078, -10.228], [-10.055, -4.079, -10.199], [-4.105, -0.018, -10.161], [-6.099, 1.438, -10.052], [-2.03, -4.201, -9.861], [-1.975, 1.186, -9.812], [-4.151, -5.524, -9.94], [-11.834, -5.679, -9.88], [-8.035, -0.06, -9.845], [-8.039, -5.325, -9.739], [-10.075, -2.9, -8.08], [-6.01, -2.912, -8.086], [-6.014, 2.784, -8.024], [-6.018, -8.49, -8.001], [-4.08, -1.389, -8.074], [-8.034, -7.077, -8.061], [-4.032, -7.071, -8.052], [-2.058, -2.731, -7.927], [-7.985, 4.208, -7.964], [-8.046, -1.5, -7.963], [-6.011, -4.25, -6.011], [-6.011, 1.417, -6.011], [-2.004, -4.25, -6.011], [-6.011, -9.918, -6.011], [-10.018, -4.25, -6.011], [-4.007, 0.0, -6.011], [-8.014, -5.667, -6.011], [0.0, 0.0, -6.011], [-4.007, -5.667, -6.011], [-8.014, 0.0, -6.011], [-4.007, -1.417, -4.007], [-8.014, -7.084, -4.007], [-8.014, 4.25, -4.007], [-4.007, -7.084, -4.007], [-8.014, -1.417, -4.007], [-6.011, -8.501, -4.007], [-6.011, -2.834, -4.007], [-10.018, -2.834, -4.007], [-2.004, -2.834, -4.007], [-6.011, 2.834, -4.007], [-6.011, -9.918, -2.004], [-6.011, -4.25, -2.004], [-10.018, -4.25, -2.004], [-2.004, -4.25, -2.004], [-6.011, 1.417, -2.004], [-4.007, -5.667, -2.004], [-4.007, 0.0, -2.004], [-8.014, 0.0, -2.004], [-4.007, -11.334, -2.004], [-8.014, -5.667, -2.004], [-4.007, -7.084, 0.0], [-4.007, -1.417, 0.0], [-8.014, -1.417, 0.0], [-8.014, 4.25, 0.0], [-8.014, -7.084, 0.0], [-2.004, -2.834, 0.0], [-6.011, -8.501, 0.0], [-6.011, 2.834, 0.0], [-10.018, -2.834, 0.0], [-6.011, -2.834, 0.0], [-2.004, -4.25, 2.004], [-6.011, -9.918, 2.004], [-6.011, 1.417, 2.004], [-10.018, -4.25, 2.004], [-6.011, -4.25, 2.004], [-4.007, -11.334, 2.004], [-4.007, -5.667, 2.004], [-8.014, -5.667, 2.004], [-8.014, 0.0, 2.004], [-4.007, 0.0, 2.004], [-8.014, 4.25, 4.007], [-4.007, -7.084, 4.007], [-8.014, -7.084, 4.007], [-8.014, -1.417, 4.007], [-4.007, -1.417, 4.007], [-10.018, -2.834, 4.007], [-2.004, -2.834, 4.007], [-6.011, -2.834, 4.007], [-6.011, 2.834, 4.007], [-6.011, -8.501, 4.007], [-10.018, -4.25, 6.011], [-2.004, -4.25, 6.011], [-6.011, -4.25, 6.011], [-6.011, 1.417, 6.011], [-6.011, -9.918, 6.011], [-8.014, 0.0, 6.011], [-4.007, -11.334, 6.011], [-4.007, 0.0, 6.011], [-8.014, -5.667, 6.011], [-4.007, -5.667, 6.011], [-3.941, -1.48, 7.93], [-8.041, -1.535, 7.946], [-8.052, -6.948, 8.035], [-6.095, 3.002, 7.941], [-1.832, -2.721, 7.902], [-4.071, -7.203, 8.161], [-5.992, -2.868, 8.092], [-8.002, 4.466, 8.193], [-10.056, -2.959, 8.156], [-6.196, -8.562, 8.233], [-3.069, 0.589, 8.794], [-7.981, 0.036, 9.78], [-3.957, -5.417, 9.808], [-7.816, -5.39, 9.909], [-5.925, 1.37, 9.761], [-1.895, -4.162, 9.858], [-5.848, -4.032, 10.263], [-9.884, -4.302, 10.586], [-7.668, 4.718, 11.181], [-3.679, 1.438, 11.317], [-5.152, -10.254, 11.387], [-7.038, -7.203, 11.607], [-8.085, -1.34, 11.772], [-6.352, 2.526, 11.89], [-9.039, 2.563, 11.918], [-4.136, -1.128, 12.2], [-9.167, -5.819, 12.8], [-3.408, -6.025, 12.812], [-10.012, -2.672, 13.203], [-5.114, -8.347, 13.418], [-5.978, -5.37, 13.428], [-6.28, -2.136, 13.583], [-2.099, -0.083, 13.755], [-8.657, 0.273, 13.843], [-3.101, -3.298, 13.862], [-8.096, -8.334, 13.913], [-7.595, 3.523, 13.966], [-5.373, 0.694, 14.056], [-11.467, -4.983, 14.182], [-8.043, -3.994, 14.418], [-3.527, -5.964, 15.651], [-9.562, -5.395, 16.13], [-8.939, -1.929, 16.128], [-6.501, -6.982, 16.176], [-6.023, -3.843, 16.288], [-3.172, 1.227, 16.326], [-3.613, -1.885, 16.339], [-4.037, -9.007, 16.335], [-9.052, 1.634, 16.311], [-6.367, -0.49, 16.349], [-5.92, 2.81, 16.428], [-0.63, -0.833, 16.486], [-11.3, -5.082, 18.823], [-6.04, -8.85, 18.842], [-2.45, -0.773, 18.916], [-2.884, -4.082, 18.735], [-2.987, -7.36, 18.703], [-8.623, -6.938, 18.752], [-5.094, 1.066, 18.87], [-5.471, -2.186, 18.85], [-5.635, -5.614, 18.815], [-7.807, 2.98, 18.868], [-8.134, -0.267, 18.829], [-8.359, -3.709, 18.71], [-0.467, -0.879, 21.384], [-3.139, 0.997, 21.348], [-3.511, -2.391, 21.377], [-3.77, -5.694, 21.321], [-4.109, -8.904, 21.351], [-5.844, 2.912, 21.3], [-6.158, -0.46, 21.374], [-6.45, -3.796, 21.342], [-6.837, -7.066, 21.37], [-8.887, 1.435, 21.339], [-9.113, -1.904, 21.287], [-9.442, -5.145, 21.312], [-11.435, -4.966, 23.878], [-6.039, -8.804, 23.916], [-2.449, -0.816, 23.845], [-2.734, -4.168, 23.925], [-2.948, -7.438, 23.887], [-8.804, -6.829, 23.855], [-5.001, 1.195, 23.764], [-5.42, -2.29, 23.943], [-5.709, -5.623, 23.887], [-7.864, 2.94, 23.857], [-8.028, -0.266, 23.884], [-8.321, -3.616, 23.867]]}}], "notes_on_the_results": {"notes": ["in cells 1, 2, 3 and 4 the two interfaces together are rich in the semiconductor's anions, as the search could choose among a face's endings and add atoms; a real contact with fewer to draw on could have another barrier", "the relaxation of cell 2 stopped before it had settled, so those values aren't a fully relaxed interface's", "at electron barriers under 0.22 eV the Fermi level is inside r²SCAN's own conduction band, whose electrons may hold the barrier up", "in 3 of its 4 cells the two crystals have mixed, so the interface isn't abrupt: the barrier there is that of the mixed layer found, and not of the contact's own crystal and face, and the interface energy includes the heat of that reaction, as far as this thin cell and short search let it go", "the search could add or remove atoms at the chemical potentials given, as if from a reservoir, and the interface energy includes what that gained; had the two crystals been their only source, with pure elements left over, the same cells would give −0.05 J/m², or less if those elements reacted in turn", "the calculated gap is 0.2 to 0.4 eV narrower than the measured one"]}, "run_times": ["structure search with the learned potential PET-MAD, 5 runs (125 to 210 atoms): 643 to 932 s each on 16 vCPUs (AMD EPYC, Intel Xeon).", "r²SCAN relaxation in our DFT code, 3 runs (170 to 210 atoms): 238 to 468 s each on 60 vCPUs (Intel Xeon).", "r²SCAN single point in our DFT code (170 atoms): 1,251 s on 60 vCPUs (Intel Xeon).", "r²SCAN relaxation in our DFT code (125 atoms): 775 s on 16 vCPUs (AMD EPYC).", "r²SCAN single point in our DFT code (125 atoms): 275 s on 16 vCPUs (AMD EPYC).", "r²SCAN single point in our DFT code, 2 runs (171 to 210 atoms): 170 to 182 s each on 60 vCPUs (AMD EPYC)."]}